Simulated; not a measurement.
{"material": "amorphous SiO₂/largely crystalline HfO₂ with an oxide layer of 75% Gd and 25% Ba", "family": "dipole layers between amorphous silica and largely crystalline hafnia", "design": {"dopant": "Ba", "codopant": "Gd", "share": 75}, "added_cations_1e14_per_cm2": {"Ba": 1.81, "Gd": 5.44}, "method": "Learned potentials made this structure. NEP89 quenched the two films, and PET-MAD relaxed them, and then, with every mass set to 25 u, melted the middle of the stack at 5000 K, held it at 3200 K for 4.5 ps, cooled it to 1400 K in 9 ps and then to 100 K, and relaxed it. r²SCAN in VASP at 420 eV (PAW, Γ point, dipole correction) then relaxed it for up to 12 steps, towards 0.12 eV/Å. Atoms tagged 0 stayed where the potentials put them, and those tagged 2 moved as one body. A threshold shift is the vacuum step of a blank, which is the same stack with a layer of HfO₂, less this stack's. The learned potential is poor for open 4f shells, so it melted Y in place of Gd, and only the DFT relaxation tells the two apart. There Gd is trivalent, with its 4f electrons held in the core, so their levels are left out of the gap. Our DFT code has no PAW file of Eu, Gd or Yb with 4f in the core, so VASP calculated these cells. The undoped ones are our DFT code's.", "check_against_measurements": "This method missed its check: for six elements, differences between mean shifts were 0.32 V off, where 0.25 was allowed and predicting no change gives 0.44. That supports a large change's direction, and not its size. The other quantities are unchecked. No measured shift was compared for Ba. Measured with Gd alone, in other stacks: about −0.35 V from a cap of unknown dose, though +0.11 V without the gate's silicon overlayer (Caraveo-Frescas et al., Applied Physics Letters, 2012).", "limits": "There is no silicon channel, gate metal or fixed charge, and the layer was put at the interface by hand. The potentials have no explicit long-range electrostatics. PET-MAD's energies favour large dipoles more than r²SCAN's do, so it probably exaggerates differences between layers. The slab's free faces can set its gap. The melt's height is fixed by an assumed volume for each oxide, which the added thickness mostly repeats.", "note": "This is one small glass. Its step scatters from glass to glass by 0.6 to 1.2 V, depending on the layer, so only the mean of many is a prediction. A state's shares are of its weight inside VASP's PAW spheres, and another division would give other shares.", "zero_of_the_shifts": "The blank only adds HfO₂ to HfO₂, which should shift nothing, yet its vacuum step lies 0.26 ± 0.05 V from that of the stack with no layer, for an unknown cause. So the zero of these shifts is unsure by about that much, and those from the blank were mostly more negative than the measured ones.", "threshold_shift_of_all_cells_V": {"mean": -0.857, "standard_error": 0.074, "cells": 128, "mean_from_the_stack_with_no_layer": -0.592}, "r2SCAN": {"vacuum_step_hafnia_less_silica_eV": -0.521, "slab_gap_eV": 3.759, "highest_filled_state_shares": {"O": 0.87, "Si": 0.0, "Hf": 0.08, "Ba": 0.0, "Gd": 0.05}, "lowest_empty_state_shares": {"O": 0.36, "Si": 0.11, "Hf": 0.07, "Ba": 0.03, "Gd": 0.43}, "threshold_shift_V": -0.83, "largest_force_left_eV_per_angstrom": 0.253, "dopants": {"Ba": {"effective_coordination_number": 4.48, "oxygen_bond_angstrom": 2.667, "share_of_its_oxygens_on_Si": 0.1, "share_of_its_oxygens_on_Hf": 0.9}, "Gd": {"effective_coordination_number": 4.85, "oxygen_bond_angstrom": 2.272, "share_of_its_oxygens_on_Si": 0.6, "share_of_its_oxygens_on_Hf": 0.3}}, "Si_O_Si_bridges": 41, "oxygens_on_one_Si": 14, "O_O_bonds": 0}, "structure_from_the_learned_potentials": {"cell_angstrom": [10.5, 10.5, 29.0], "elements": "O O O O Si O O Si O Si O Si O O O O O Si Si O O Si Si Si O Si O O O Si O O O Si Si O O O Si O Si O O Si O Si O O Si O O O O O Si O O O O O O Si O Si Si O O O Si O O Si O O Hf O O O O O Hf O Hf Hf O O O Hf Hf O Hf Hf O O Hf Hf O O O O O O O O O Hf O O Hf Hf O O O O O O O Hf O O O Hf Hf Hf O Hf Hf O O O Hf O O O Hf O O O Hf O Hf O Hf O O O Ba Gd O O Gd O O O Gd O Gd O Ba O O Gd Gd", "tags": "1110101011001110101010100111111101010000011100000000000110011100111100011122121222121121222221111111221212212122121121211121112222122112211121221111111111111111111", "positions_angstrom": [[7.816, 6.473, 16.652], [7.756, 8.119, 9.772], [7.959, 2.052, 14.344], [5.884, 2.443, 5.4], [2.547, 1.134, 11.317], [0.564, 1.267, 5.315], [6.654, 0.979, 12.28], [8.22, 1.629, 8.2], [8.842, 6.071, 9.378], [4.395, 5.347, 10.246], [4.979, 0.571, 7.166], [3.121, 4.092, 7.583], [9.774, 7.688, 11.412], [0.392, 9.401, 9.337], [3.321, 4.078, 14.01], [8.508, 2.124, 5.16], [8.495, 1.827, 9.746], [9.2, 8.319, 5.777], [1.455, 8.33, 8.9], [8.0, 7.351, 5.171], [5.615, 0.848, 9.855], [5.835, 0.018, 8.418], [8.507, 6.97, 10.728], [1.862, 1.843, 8.677], [3.276, 1.653, 5.531], [4.298, 7.97, 8.886], [7.75, 3.53, 12.109], [3.506, 4.82, 8.993], [2.35, 2.656, 11.962], [9.326, 5.854, 16.613], [5.801, 5.09, 13.286], [1.154, 6.895, 9.672], [7.012, 6.582, 7.448], [6.71, 4.846, 11.998], [3.934, 6.487, 6.07], [2.981, 8.793, 9.277], [9.583, 1.3, 7.397], [5.411, 6.386, 5.376], [4.66, 1.943, 6.35], [0.157, 7.94, 5.128], [6.974, 6.236, 5.847], [7.728, 6.122, 11.834], [1.299, 0.311, 11.892], [7.856, 2.003, 12.758], [1.915, 0.639, 7.586], [9.534, 1.0, 5.793], [1.792, 3.168, 7.715], [2.84, 7.321, 5.211], [8.152, 7.243, 8.408], [7.395, 0.229, 8.012], [2.162, 9.77, 5.325], [4.149, 7.168, 7.512], [7.429, 4.682, 5.529], [3.195, 5.057, 6.295], [1.643, 8.293, 5.708], [4.866, 2.736, 11.925], [4.617, 6.938, 10.084], [9.048, 9.944, 5.526], [7.467, 2.858, 7.442], [4.934, 7.99, 14.061], [3.514, 4.994, 11.566], [5.307, 1.233, 11.399], [4.41, 3.12, 7.439], [1.981, 0.748, 5.94], [3.588, 3.642, 12.477], [3.018, 1.434, 9.768], [5.521, 8.985, 8.674], [0.638, 1.997, 9.765], [7.337, 3.072, 5.834], [9.196, 7.953, 7.38], [1.437, 8.235, 7.305], [0.785, 6.971, 11.279], [1.836, 9.919, 14.85], [8.85, 8.467, 18.035], [2.22, 0.472, 23.444], [0.468, 6.871, 23.868], [7.677, 0.356, 19.699], [2.223, 9.719, 21.86], [7.437, 3.205, 20.234], [5.721, 9.726, 21.856], [9.219, 0.474, 23.442], [5.72, 7.199, 22.057], [9.385, 9.685, 19.622], [5.72, 0.476, 23.441], [4.346, 6.317, 16.463], [9.079, 2.774, 18.226], [5.72, 1.949, 22.051], [8.886, 2.568, 16.062], [7.471, 8.313, 22.34], [7.471, 4.431, 23.813], [5.72, 5.726, 23.445], [0.472, 3.059, 22.342], [3.971, 4.43, 23.817], [0.456, 3.452, 20.156], [7.337, 7.231, 18.495], [0.642, 1.737, 18.408], [3.93, 8.826, 20.06], [10.472, 6.714, 15.827], [5.378, 6.39, 19.126], [4.026, 3.551, 20.166], [0.47, 4.429, 23.813], [9.221, 7.194, 22.047], [2.441, 0.848, 18.526], [7.473, 6.873, 23.867], [7.425, 8.425, 20.225], [7.471, 3.063, 22.339], [2.22, 7.192, 22.054], [2.322, 8.624, 17.861], [3.969, 8.311, 22.344], [9.149, 4.308, 19.64], [7.471, 9.681, 23.815], [0.469, 9.678, 23.811], [5.304, 0.889, 18.795], [2.22, 1.942, 22.052], [1.921, 3.372, 17.972], [5.821, 8.609, 17.985], [3.968, 6.872, 23.872], [7.04, 1.893, 18.597], [9.221, 1.945, 22.052], [0.555, 5.494, 11.994], [10.488, 10.327, 17.954], [2.276, 4.349, 19.649], [3.97, 3.062, 22.342], [5.811, 4.598, 19.753], [7.662, 5.668, 19.756], [2.011, 9.72, 19.606], [2.22, 5.722, 23.446], [5.72, 4.477, 21.858], [3.97, 1.622, 23.868], [3.972, 9.68, 23.817], [3.877, 7.341, 18.097], [7.469, 1.623, 23.866], [9.218, 9.722, 21.857], [0.162, 1.817, 16.195], [5.807, 9.729, 19.72], [9.221, 4.472, 21.856], [0.47, 1.62, 23.871], [0.463, 8.495, 20.217], [4.425, 6.155, 14.511], [9.542, 9.843, 14.973], [9.22, 5.725, 23.439], [2.655, 6.106, 19.034], [0.471, 8.308, 22.339], [2.222, 4.471, 21.861], [1.817, 7.928, 11.965], [2.544, 6.704, 14.266], [3.936, 2.204, 16.973], [0.955, 5.16, 14.305], [0.275, 3.21, 13.59], [5.89, 4.768, 10.565], [2.989, 8.818, 13.417], [9.326, 4.49, 15.709], [3.945, 0.388, 11.907], [9.767, 5.492, 18.153], [9.847, 0.224, 10.446], [0.369, 0.67, 20.138], [10.431, 3.386, 11.535], [9.287, 1.396, 12.265], [7.189, 9.415, 15.554], [7.398, 1.336, 16.752], [5.944, 3.56, 18.078], [0.454, 8.884, 16.38], [0.313, 0.815, 14.089]]}, "structure_after_r2SCAN": {"cell_angstrom": [10.5, 10.5, 29.0], "elements": "O O O O Si O O Si O Si O Si O O O O O Si Si O O Si Si Si O Si O O O Si O O O Si Si O O O Si O Si O O Si O Si O O Si O O O O O Si O O O O O O Si O Si Si O O O Si O O Si O O Hf O O O O O Hf O Hf Hf O O O Hf Hf O Hf Hf O O Hf Hf O O O O O O O O O Hf O O Hf Hf O O O O O O O Hf O O O Hf Hf Hf O Hf Hf O O O Hf O O O Hf O O O Hf O Hf O Hf O O O Ba Gd O O Gd O O O Gd O Gd O Ba O O Gd Gd", "tags": "1110101011001110101010100111111101010000011100000000000110011100111100011122121222121121222221111111221212212122121121211121112222122112211121221111111111111111111", "positions_angstrom": [[7.932, 6.429, 16.485], [7.754, 8.133, 9.76], [7.856, 2.302, 14.28], [5.884, 2.443, 5.4], [2.602, 1.116, 11.262], [0.564, 1.267, 5.315], [6.707, 0.98, 12.238], [8.22, 1.629, 8.2], [8.856, 6.083, 9.379], [4.385, 5.35, 10.228], [4.979, 0.571, 7.166], [3.121, 4.092, 7.583], [9.779, 7.749, 11.384], [0.384, 9.434, 9.274], [3.379, 4.06, 13.999], [8.508, 2.124, 5.16], [8.525, 1.857, 9.738], [9.2, 8.319, 5.777], [1.458, 8.361, 8.89], [8.0, 7.351, 5.171], [5.647, 0.878, 9.821], [5.835, 0.018, 8.418], [8.517, 7.0, 10.722], [1.862, 1.843, 8.677], [3.276, 1.653, 5.531], [4.291, 7.978, 8.884], [7.783, 3.545, 11.958], [3.498, 4.836, 8.976], [2.425, 2.564, 12.032], [9.464, 5.873, 16.483], [5.828, 5.03, 13.212], [1.148, 6.926, 9.641], [7.012, 6.582, 7.448], [6.733, 4.847, 11.919], [3.934, 6.487, 6.07], [2.984, 8.829, 9.26], [9.583, 1.3, 7.397], [5.411, 6.386, 5.376], [4.66, 1.943, 6.35], [0.157, 7.94, 5.128], [6.974, 6.236, 5.847], [7.733, 6.148, 11.815], [1.355, 0.254, 11.757], [7.866, 2.054, 12.723], [1.915, 0.639, 7.586], [9.534, 1.0, 5.793], [1.792, 3.168, 7.715], [2.84, 7.321, 5.211], [8.152, 7.243, 8.408], [7.395, 0.229, 8.012], [2.162, 9.77, 5.325], [4.149, 7.168, 7.512], [7.429, 4.682, 5.529], [3.195, 5.057, 6.295], [1.643, 8.293, 5.708], [4.928, 2.733, 11.896], [4.573, 6.952, 10.101], [9.048, 9.944, 5.526], [7.467, 2.858, 7.442], [5.126, 7.934, 13.952], [3.515, 4.94, 11.539], [5.359, 1.238, 11.367], [4.41, 3.12, 7.439], [1.981, 0.748, 5.94], [3.638, 3.607, 12.472], [3.062, 1.485, 9.73], [5.522, 8.987, 8.687], [0.652, 1.988, 9.768], [7.337, 3.072, 5.834], [9.196, 7.953, 7.38], [1.437, 8.235, 7.305], [0.792, 7.014, 11.249], [2.136, 10.024, 14.706], [8.864, 8.518, 17.779], [2.304, 0.454, 23.179], [0.552, 6.853, 23.603], [7.762, 0.333, 19.491], [2.308, 9.701, 21.595], [7.533, 3.161, 19.977], [5.805, 9.708, 21.591], [9.303, 0.456, 23.177], [5.804, 7.181, 21.792], [9.469, 9.668, 19.387], [5.804, 0.458, 23.176], [4.437, 6.294, 16.357], [9.186, 2.818, 17.983], [5.804, 1.931, 21.786], [9.065, 2.559, 15.883], [7.555, 8.295, 22.075], [7.555, 4.413, 23.548], [5.804, 5.708, 23.18], [0.556, 3.041, 22.077], [4.056, 4.412, 23.552], [0.553, 3.414, 19.908], [7.401, 7.201, 18.31], [0.761, 1.748, 18.228], [4.031, 8.802, 19.828], [10.57, 6.762, 15.675], [5.489, 6.333, 18.915], [4.107, 3.544, 19.897], [0.554, 4.411, 23.548], [9.305, 7.176, 21.782], [2.549, 0.898, 18.409], [7.557, 6.855, 23.602], [7.515, 8.397, 19.987], [7.555, 3.045, 22.074], [2.304, 7.174, 21.789], [2.488, 8.663, 17.649], [4.053, 8.293, 22.079], [9.24, 4.303, 19.428], [7.555, 9.663, 23.55], [0.553, 9.66, 23.546], [5.442, 0.843, 18.487], [2.304, 1.924, 21.787], [2.012, 3.392, 17.747], [5.904, 8.566, 17.788], [4.052, 6.854, 23.607], [7.176, 1.843, 18.339], [9.306, 1.927, 21.787], [0.54, 5.537, 11.92], [10.698, 10.268, 17.789], [2.36, 4.36, 19.422], [4.054, 3.044, 22.077], [5.91, 4.528, 19.493], [7.74, 5.607, 19.504], [2.069, 9.721, 19.376], [2.304, 5.704, 23.18], [5.804, 4.459, 21.593], [4.054, 1.604, 23.603], [4.056, 9.662, 23.552], [3.991, 7.353, 17.97], [7.553, 1.605, 23.6], [9.302, 9.704, 21.592], [0.34, 1.808, 16.058], [5.91, 9.724, 19.479], [9.305, 4.454, 21.591], [0.554, 1.602, 23.606], [0.535, 8.473, 19.968], [4.522, 6.149, 14.436], [9.772, 9.918, 14.741], [9.304, 5.707, 23.174], [2.74, 6.125, 18.856], [0.555, 8.29, 22.074], [2.307, 4.453, 21.596], [1.828, 7.968, 11.918], [2.682, 6.746, 14.134], [4.003, 2.19, 16.765], [1.039, 5.183, 14.218], [0.275, 3.25, 13.459], [5.898, 4.795, 10.496], [3.208, 8.828, 13.262], [9.539, 4.491, 15.611], [4.011, 0.366, 11.837], [9.921, 5.544, 18.021], [9.798, 0.158, 10.492], [0.415, 0.664, 19.926], [10.296, 3.442, 11.4], [9.299, 1.434, 12.279], [7.457, 9.271, 15.434], [7.707, 1.206, 16.576], [6.065, 3.487, 17.814], [0.706, 8.909, 16.151], [0.565, 0.89, 13.925]]}, "run_times": ["melt and quench of 2 cells with the learned potential PET-MAD, 64 runs (163 atoms): 2,073 to 5,103 s each on 4 vCPUs (AMD EPYC, Intel Xeon).", "r²SCAN relaxation in VASP, 128 runs (163 atoms): 1,079 to 4,768 s each on 16 vCPUs (AMD EPYC, Intel Xeon).", "HSE06 single point in VASP, 4 runs (163 atoms): 1,829 to 2,457 s each on 16 vCPUs (AMD EPYC, Intel Xeon)."]}